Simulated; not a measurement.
{"formula": "Bi4O3(BO3)2", "space_group": "P2_1/c", "property": "the electronic and static permittivities, Born charges and optical vibrations at Γ", "method": {"name": "the dielectric response, starting from the crystal as relaxed in LDA", "program": "our DFT code", "run_in": "LDA", "as_run": ["Our DFT code calculated the response to a field and the vibrations at Γ by perturbation theory in LDA, for the relaxed crystal."], "by_quantity": ["birefringence: LDA, of the electrons alone, at long wavelengths; in size", "refractive index: LDA, of the electrons alone, at long wavelengths"], "in_general": "Perturbation theory gives the electronic permittivity and, except in most magnets, the Born charges. Where it can't take the ground state's functional, another stands in. Harmonic vibrations give the ions' part. Against measurements, r²SCAN's electronic permittivity was typically 5% off (HSE06's 2%), at worst 31% high or 66% low, and the top frequency 3%. Across 120 crystals, r²SCAN's static permittivity was typically 4% off below 20, and 21% above. Our DFT code gives the electrons' response and force constants. A repeat uses VASP. Our own scripts take slopes where runs give only forces or Berry phases, impose symmetry and sum rules, find the modes, and apply Gonze and Lee's formulas."}, "notes": ["Our DFT code calculated the response to a field and the vibrations at Γ by perturbation theory in LDA, for the relaxed crystal."], "values": {"electronic_permittivity": 5.59, "static_permittivity": 30.1, "refractive_index": 2.364, "birefringence": 0.043, "lowest_optical_vibration_at_Γ_in_cm⁻¹": 43, "highest_vibration_at_Γ_without_the_longitudinal_shift_in_cm⁻¹": 1324, "highest_vibration_at_Γ_with_the_longitudinal_shift_in_cm⁻¹": 1331}, "structure": {"cell": {"a": 11.023, "b": 6.458, "c": 10.962, "beta": 90.8}, "sites": [["Bi", "4e", 0.0018, 0.0675, 0.1607], ["Bi", "4e", 0.1565, 0.5528, 0.019], ["Bi", "4e", 0.3059, 0.0399, 0.993], ["Bi", "4e", 0.4893, 0.0187, 0.3457], ["B", "4e", 0.2489, 0.2314, 0.7658], ["B", "4e", 0.2762, 0.748, 0.2461], ["O", "4e", 0.0021, 0.5956, 0.8888], ["O", "4e", 0.1157, 0.6056, 0.5057], ["O", "4e", 0.162, 0.6755, 0.2212], ["O", "4e", 0.1733, 0.2253, 0.8657], ["O", "4e", 0.2098, 0.186, 0.1574], ["O", "4e", 0.3131, 0.7043, 0.8627], ["O", "4e", 0.355, 0.7306, 0.6496], ["O", "4e", 0.3634, 0.1554, 0.7836], ["O", "4e", 0.421, 0.1584, 0.5147]], "relaxed_in": "LDA", "starting_structure": "a measured one from the Crystallography Open Database"}, "notes_on_the_results": {"notes": ["Electronic permittivity ε∞, with the ions held: 5.46 along b, and from 5.65 to 5.66 in the plane of a and c, with a mean of 5.59. Well below the gap and above the vibrations, the mean gives a refractive index of 2.364, and the birefringence is 0.043.", "Born charges in e, as means over directions, with their range over an element's sites: Bi +4.40 to +4.78, B +2.24 to +2.27, O −2.75 to −2.38.", "Static permittivity, with the ions free and the cell held: 39.9 along b, and from 20.6 to 29.9 in the plane of a and c, with a mean of 30.1. Of the 24.5 that the ions add to the mean, 3.34 comes from the vibration at 94 cm⁻¹ (kinetic energy 76% Bi and 21% O), 3.27 from that at 137 cm⁻¹ (77% O and 14% Bi) and 2.70 from that at 176 cm⁻¹ (71% O and 20% Bi). The lowest vibration that adds 0.1 or more is at 43 cm⁻¹ (92% Bi), and adds 0.25. The polar vibrations' mean frequency, weighted by what each adds and taken over inverse squares, is 118 cm⁻¹.", "Optical vibrations at Γ, without the longitudinal shift, run from 43 to 1324 cm⁻¹, and number 177. The lowest one's kinetic energy is 92% Bi, and the highest one's 74% B and 26% O. With the field that a long polar wave brings, the highest frequency in any direction is 1331 cm⁻¹."]}, "run_times": {"this_calculation": ["Our DFT code, LDA DFPT Γ-point phonons, permittivity and Born charges with their ground state (60 atoms, 24 k-points, further k-points of its own for the field's response): 9.6 min on 16 vCPUs (Intel Xeon)."]}}